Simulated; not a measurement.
{"property": "adsorption energy", "adsorbate": "CO2", "adsorbate_name": "carbon dioxide", "adsorbate_formula": "CO2", "surface": "bare monoclinic ZrO₂(-111)", "series": ["Adsorption of oxidants on bare monoclinic ZrO₂(-111), changing the oxidant", "Adsorption of CO2 on bare oxides, changing the oxide", "Adsorption of CO2 on monoclinic ZrO₂(-111), changing how the surface is ended"], "definition": "The energy of the slab with one adsorbate, less those of the relaxed clean slab and the free adsorbate, so that a negative one means binding. It has no zero-point, thermal or spin–orbit term.", "method": "Plane-wave PAW DFT, with a dipole correction and Gaussian smearing of 0.01 eV, extrapolated to none. r²SCAN+rVV10 relaxed the slabs at a cutoff of 570 eV with the Γ point. rev-vdW-DF2, RPBE-D3, HSE06-D3 and ωB97M-V are self-consistent single points on those structures, at 510 eV (570 for ωB97M-V). D3 is the dftd3 library's, with zero damping for RPBE and Becke–Johnson damping for HSE06. The free adsorbate is in a box, at Γ. The DFT code's cutoffs are the middle of a smooth edge, and its single points have its search for lower electronic states. The slab's runs have no spin, and that with the adsorbate was tested for a magnetic state.", "slab": "The slab was cut from the bulk crystal, with 3 trilayers, of which the lowest is held. Its back is bare and relaxed. Its cell has 72 O and 36 Zr, and one adsorbate on one side, which is 0.75 per nm².", "search": "The learned potential PET-MAD with D3 proposed poses from 80 starts and 24 further moves. DFT took a few steps in 7 trials, and went on to relax 3. The search was for the whole molecule, and didn't look for its reactions, whose products may lie much lower. Starts were put in contact, so a barrier may lie between the gas and a structure here.", "known_errors": "Against 25 measured energies of small molecules on bare MgO, TiO₂ and ZnO, r²SCAN+rVV10 passed our check. It missed them by 0.12 eV on average (20% of their mean), always binding too strongly, and changes between like cases by 0.08 eV (23%). The other methods' errors in the energies were 9% in rev-vdW-DF2, 17% in RPBE-D3, 24% in HSE06-D3 and 19% in ωB97M-V. In 76 adsorptions of molecules on silicon and, less often, its oxide and nitride, mostly weak ones, the mean differences from our values corrected to CCSD(T) were 8% (0.05 eV) for r²SCAN+rVV10, 10% for rev-vdW-DF2, 12% for ωB97M-V, 15% for RPBE-D3 and 17% for HSE06-D3. In 70 random cases, two searches that were at least as thorough as this one differed by over 0.05 eV in five (by up to 1.2 eV, or about 50%), and in a sixth only one of them found a minimum with the molecule whole. So a lower structure is missed in a few per cent or more. In 25 cases, 1.3 to 2 times the area moved the energy by 0.02 eV on average (1%), and 0.19 at most. In 27 cases on nine crystalline faces, a slab half as thick again moved it by 0.01 eV on average (1%) and 0.08 at most, but on rutile TiO₂(110) the thickness moved it by up to 0.3 eV (12%).", "adsorption_energy_eV": {"r²SCAN+rVV10": -1.39, "rev-vdW-DF2": -1.07, "RPBE-D3": -0.51, "HSE06-D3": -1.4, "ωB97M-V": -1.47}, "agreement": "The 5 functionals agree on the sign. They span 0.96 eV, or 69% of r²SCAN+rVV10's value.", "log10_of_the_desorption_rate_per_s": {"about": "Only an estimate, which takes the binding energy for the barrier. Its prefactor of 1e16 per second is assumed, and could be off by two or three powers of ten. Each 0.1 eV of error in the energy is about another, and r²SCAN+rVV10 mostly binds too strongly, so the true rate is probably higher, and may lie outside the range. A reaction may come first.", "150 °C": {"r²SCAN+rVV10": -1, "range_over_the_functionals": [-2, 10]}, "300 °C": {"r²SCAN+rVV10": 4, "range_over_the_functionals": [3, 12]}}, "in_r²SCAN+rVV10": {"geometry": {"about": "A bond here is a distance within 0.4 Å of the sum of two covalent radii, or 0.3 Å with H.", "binding": "2 of its O are each bonded to 1 Zr of the surface; its C is bonded to 1 O and 1 Zr of the surface.", "bonds_to_the_surface": {"adsorbate O (which had bonds to 1 C) to surface Zr (which had bonds to 6 O)": {"ang": [2.22, 2.28], "bond_index_ICOBI": [0.45, 0.4]}, "adsorbate C (which had bonds to 2 O) to surface O (which had bonds to 2 Zr)": {"ang": [1.33], "bond_index_ICOBI": [1.08]}, "adsorbate C (which had bonds to 2 O) to surface Zr (which had bonds to 6 O)": {"ang": [2.54], "bond_index_ICOBI": [0.05]}}, "height_of_its_lowest_O_over_the_outermost_O_ang": 0.64, "its_most_changed_bonds_free_and_adsorbed_ang": {"C–O": [[1.16, 1.269], [1.16, 1.265]]}, "angles_free_and_adsorbed_deg": {"at its bonded C": [[180.0], [126.4]]}, "largest_move_in_the_slab_but_for_H_ang": {"O": 0.52}, "shortest_distance_to_its_periodic_images_ang": 9.82}, "parts_of_the_energy_eV": {"straining_the_slab": 1.84, "straining_the_adsorbate": 2.79, "joining_the_two_in_those_shapes": -6.02}, "rVV10's_term_within_the_whole_eV": -0.27, "bader_charges_e": {"net_on_the_adsorbate's_atoms": -0.19, "at_its_closest_bonds_before_and_after": {"adsorbate O (which had bonds to 1 C)": [-1.17, -1.28], "surface O (which had bonds to 2 Zr)": [-1.21, -1.28], "adsorbate C (which had bonds to 2 O)": [2.34, 2.33], "surface Zr (which had bonds to 6 O)": [2.65, 2.69]}}, "dipole_of_the_free_adsorbate_debye": 0.0, "shift_of_the_vacuum_level_on_adsorption_eV": 0.37, "vibrations": {"about": "Harmonic and unscaled. The slab is fixed but for atoms bonded to the adsorbate (unless 6.5 or more times as heavy as their partner), so some modes are partly the slab's. The zero-point change is with all of it fixed. The adsorbed list has only modes with over 12% of their kinetic energy on the adsorbate. Modes against the surface are rough, and those under 100 cm⁻¹ aren't listed.", "free_per_cm": [2416, 1361, 668, 668], "adsorbed_per_cm": [1560, 1314, 1069, 850, 736, 644, 363, 331, 282, 276, 271, 268, 233, 209, 203, 198, 162, 157], "change_of_zero_point_energy_on_adsorption_eV": 0.07}, "other_relaxed_structures": [{"binding": "1 of its O is bonded to 1 Zr of the surface; its C is bonded to 1 O of the surface; 1 of its O is bonded to 2 Zr of the surface.", "closest_bonds": ["adsorbate O (which had bonds to 1 C) to surface Zr (which had bonds to 6 O), 2.25 Å", "adsorbate C (which had bonds to 2 O) to surface O (which had bonds to 2 Zr), 1.34 Å"], "energy_from_the_same_zero_eV": -1.17}], "structure": {"about": "In Å, from the slab's nearest atom, with z along the outward normal.", "cell_ang": [[11.97, 0.0, 0.0], [-4.981, 11.115, 0.0], [0.0, 0.0, 26.0]], "adsorbate": ["O -1.16 1.49 1.06", "C -0.01 1.18 0.63", "O 1.02 1.92 0.60"], "nearest_atoms_of_the_slab": ["O 0.00 0.00 0.00", "Zr 1.39 2.90 -1.36", "Zr -1.95 0.79 -0.96", "O -0.66 2.33 -1.48", "O -3.00 2.68 -0.55", "O 3.42 2.53 -0.70", "O 1.84 0.92 -2.03", "O 0.26 4.69 -1.05", "Zr 0.93 -1.05 -1.64", "O -0.91 -0.24 -2.46", "Zr -1.76 4.17 -1.27", "O -3.02 -1.13 -0.57", "O 2.71 -1.09 -0.54", "Zr 3.91 0.50 -1.21"]}}, "orbital_levels_from_the_vacuum_eV": {"about": "A thin slab's edges differ from a thick crystal's, and may be those of either face. An empty level within 1.2 eV of the vacuum is left out.", "r²SCAN+rVV10": {"clean_slab_over_the_whole_zone": {"highest_filled": -6.85, "lowest_empty": -2.74}, "free_adsorbate": {"highest_filled": -9.39}, "with_the_adsorbate_on_the_mesh": {"highest_filled": -7.25, "lowest_empty": -3.07, "shares_of_those_on_the_adsorbate": [0.19, 0.0]}}, "HSE06": {"clean_slab_over_the_whole_zone": {"highest_filled": -7.54, "lowest_empty": -2.34}, "free_adsorbate": {"highest_filled": -10.29}, "with_the_adsorbate_on_the_mesh": {"highest_filled": -7.96, "lowest_empty": -2.69, "shares_of_those_on_the_adsorbate": [0.0, 0.0]}}}, "runs_below": "They are those on the slab with its adsorbate, and any that ran out of memory. The references' had like inputs, and are left out with their warnings. The first steps were stopped after six on purpose, which the DFT code can call a failure.", "run_times": ["search for poses with the learned potential PET-MAD-S 1.6.0 and D3 (111 atoms): 1,043 s on 16 vCPUs (AMD EPYC).", "r²SCAN+rVV10 first steps from several poses in the DFT code, 2 runs (111 atoms): 295 to 298 s each on 8 vCPUs (AMD EPYC).", "r²SCAN+rVV10 relaxation (111 atoms): 169 s on 8 vCPUs (Intel Xeon).", "r²SCAN+rVV10 forces at displaced structures, for vibrations, in the DFT code (111 atoms): 1,195 s on 8 vCPUs (AMD EPYC).", "r²SCAN+rVV10 single point, 2 runs (111 atoms): 387 to 674 s each on 8 vCPUs (Intel Xeon).", "rev-vdW-DF2 and RPBE single points (111 atoms): 100 s on 8 vCPUs (Intel Xeon).", "HSE06 single point (111 atoms): 21 s on one H200.", "ωB97M-V single point (111 atoms): 27 s on one H200."]}